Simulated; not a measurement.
{"subject": "Segregation of Al to the coincidence interface of Cu(001) with TiN(001)", "series": ["Guests at the coincidence interface of Cu(001) with TiN(001), in which the guest changes", "Al at the interfaces of Cu (fcc), in which the other material or the faces that meet changes"], "method": "Plane-wave PAW r²SCAN, at a cutoff of 510 eV, with no spin–orbit coupling, zero-point energy or entropy. The periodic cell has 177 sites and one guest for every 0.83 nm² of the interface, 9.1 Å from its images. Its size is fixed, and its second interface, whose atoms are held, is 15.0 Å away across the Cu. The learned potential PET-MAD proposed forms at the interface from 29 starts. r²SCAN relaxed 7 of those forms, mostly the likeliest to be lowest. The perfect crystal, in a cell of 108 sites, was searched likewise. The starts had the guest both on sites and in holes, and an atom that it replaces goes to the perfect crystal. A guest beside a vacancy wasn't tried, and a large one may lie lower there. Nor was it tried on the sites of the TiN or inside that, where it may lie lower. Relaxations ran to 0.015 eV/Å, looser than the program's default, on 5 k-points with a Gaussian smearing of 0.25 eV. Each energy is a single point on 30 k-points, at a smearing of 0.15 eV, with a search for lower electronic states, extrapolated to no smearing. In those the program solves a few k-points and interpolates to the rest, which isn't its default, and the search's trials take a coarser mesh. The other cells' meshes are about as dense. The other methods are such single points on r²SCAN's lowest structures, scaled to their own volume of Cu: PBEsol (480 eV, lengths × 0.9964) and RPBE (480 eV, lengths × 1.0269). Neighbours are an element's atoms up to 1.25 times as far as its nearest. A segregation energy is a form's energy less that of the guest's lowest form in the perfect crystal, so a negative one means that the interface binds it. Whether the guest would dissolve or precipitate isn't tested.", "known_errors": "In our tests on 6 cases at interfaces, twice the area moved the lowest segregation energy by 0.04 eV on average (8% of the mean size, and at most 0.11 eV), and the change in the work of separation by 0.07 eV on average (8% of the mean size, and at most 0.18 eV). Harder searches on other potentials found a form over 0.05 eV lower, in the bulk or at the interface, in none of 20 random cases, and on the faces in 4 of 20. None of those tests had a compound wire or SiO2. ", "lab_check": "Too few measurements could be compared to pass or fail our segregation energies at interfaces. Against the only one, a loosely measured enthalpy at Al's interface with Al₂O₃, r²SCAN bound the guest too weakly, by 57% of the measured size.", "clean_interface": {"method": "r²SCAN", "surface_cells_of_wire_and_partner": [13, 9], "angle_between_their_shortest_lattice_vectors_deg": 33.7, "wire_strain_percent": 0, "partner_principal_strains_percent": [1.5, 1.5], "wire_thickness_A": 15.0, "partner_thickness_A": 8.6, "wire_atoms_in_a_full_layer": 13, "wire_atoms_added_at_the_interface": 1, "wires_outer_layers": [{"atoms": 14, "spacing_from_the_partners_first_layer_A": 2.32}], "pairs_across_the_interface": {"Cu-N": {"shortest_A": 1.99, "within_2.44_A": {"pairs_per_nm2": 7.2, "mean_A": 2.01}}, "Cu-Ti": {"shortest_A": 2.67, "within_3.5_A": {"pairs_per_nm2": 45.7, "mean_A": 2.96}}}, "work_of_separation_J_m2": 1.44, "parted_face": "The faces keep the interface's own arrangement or number of atoms, so they aren't both perfect.", "work_of_adhesion_against_a_perfect_face_J_m2": 1.32, "work_of_parting_one_layer_within_the_wire_J_m2": 2.85, "found_by": "learned potentials' searches over translations and the number of the wire's atoms, with the lowest forms relaxed in r²SCAN. The orientation and termination were chosen, and the interface was kept sharp."}, "in_the_perfect_crystal": [{"form": "in place of Cu", "r²SCAN": {"site_without_the_guest": {"neighbours": "12 Cu at a mean 2.53 Å", "Voronoi_volume_A3": 11.4}, "guest_to_neighbours_A": {"Cu": [2.54, 2.54, 2.54, 2.54, 2.54, 2.54, 2.54, 2.54, 2.54, 2.54, 2.55, 2.55]}, "guest_Voronoi_volume_A3": 11.7, "largest_move_of_the_host_A": 0.02, "guest_Bader_charge_e": 1.75}}], "at_the_interface": [{"form": "in place of Cu, 2.6 Å from the plane (the roomiest site)", "such_places_per_nm2": 2.41, "r²SCAN": {"site_without_the_guest": {"neighbours": "13 Cu at a mean 2.70 Å", "Voronoi_volume_A3": 13.3}, "guest_to_neighbours_A": {"Cu": [2.48, 2.51, 2.54, 2.61, 2.65, 2.66, 2.7, 2.71, 2.74, 2.78, 2.81, 3.04, 3.09]}, "guest_Voronoi_volume_A3": 13.6, "largest_move_of_the_host_A": 0.05, "guest_Bader_charge_e": 1.58, "segregation_energy_eV": -0.21}}, {"form": "in place of Cu, 0.8 Å from the plane", "such_places_per_nm2": 2.41, "r²SCAN": {"site_without_the_guest": {"neighbours": "1 N at a mean 2.00 Å and 7 Cu at a mean 2.61 Å", "Voronoi_volume_A3": 12.7}, "guest_to_neighbours_A": {"N": [1.98], "Cu": [2.42, 2.44, 2.5, 2.5, 2.62, 2.87, 2.92]}, "guest_Voronoi_volume_A3": 12.8, "largest_move_of_the_host_A": 0.05, "guest_Bader_charge_e": 1.82, "segregation_energy_eV": -0.15}}, {"form": "in place of Cu, 0.9 Å from the plane", "such_places_per_nm2": 2.41, "r²SCAN": {"site_without_the_guest": {"neighbours": "1 N at a mean 2.05 Å, 9 Cu at a mean 2.69 Å and 4 Ti at a mean 2.98 Å", "Voronoi_volume_A3": 12.8}, "guest_to_neighbours_A": {"N": [2.01], "Cu": [2.43, 2.53, 2.56, 2.58, 2.66, 2.77, 2.84, 2.85, 2.97]}, "guest_Voronoi_volume_A3": 12.8, "largest_move_of_the_host_A": 0.07, "guest_Bader_charge_e": 1.69, "segregation_energy_eV": -0.15}}, {"form": "in place of Cu, 3.0 Å from the plane", "such_places_per_nm2": 2.41, "r²SCAN": {"site_without_the_guest": {"neighbours": "12 Cu at a mean 2.55 Å", "Voronoi_volume_A3": 11.7}, "guest_to_neighbours_A": {"Cu": [2.51, 2.51, 2.51, 2.52, 2.53, 2.54, 2.57, 2.6, 2.61, 2.61, 2.62, 2.65]}, "guest_Voronoi_volume_A3": 11.9, "largest_move_of_the_host_A": 0.07, "guest_Bader_charge_e": 1.71, "segregation_energy_eV": -0.09}}, {"form": "in place of Cu, 3.1 Å from the plane (the tightest site)", "such_places_per_nm2": 2.41, "r²SCAN": {"site_without_the_guest": {"neighbours": "11 Cu at a mean 2.51 Å", "Voronoi_volume_A3": 11.5}, "guest_to_neighbours_A": {"Cu": [2.42, 2.47, 2.49, 2.51, 2.51, 2.53, 2.53, 2.54, 2.55, 2.59, 2.71]}, "guest_Voronoi_volume_A3": 11.9, "largest_move_of_the_host_A": 0.05, "guest_Bader_charge_e": 1.72, "segregation_energy_eV": -0.09}}, {"form": "in place of Cu, 3.0 Å from the plane", "such_places_per_nm2": 2.41, "r²SCAN": {"site_without_the_guest": {"neighbours": "12 Cu at a mean 2.56 Å", "Voronoi_volume_A3": 12.0}, "guest_to_neighbours_A": {"Cu": [2.51, 2.51, 2.53, 2.57, 2.57, 2.57, 2.59, 2.59, 2.59, 2.63, 2.66, 2.68]}, "guest_Voronoi_volume_A3": 12.3, "largest_move_of_the_host_A": 0.06, "guest_Bader_charge_e": 1.69, "segregation_energy_eV": -0.07}}], "lowest_form": {"segregation_energy_eV": {"r²SCAN": -0.21, "PBEsol": -0.22, "RPBE": -0.13}, "agreement": "The methods agree on the sign. In r²SCAN, PBEsol and RPBE the interface binds the guest. They span 0.09 eV, or 41% of the largest."}, "cohesion": {"method": "The cell is parted between its two materials by 13 Å of vacuum, with a dipole correction, and relaxed. The change in the work of separation is the guest's energy on the faces less that in its lowest form at the interface (Rice and Wang's measure), so a positive one strengthens it and a negative one embrittles it. This is ideal brittle parting, with no plasticity, and it matters only as far as the guest gathers there. r²SCAN relaxed 6 of the potential's forms on the faces. The two materials stay joined at the cell's second interface.", "lab_check": "This sort missed its lab check, of the sign of a guest's effect on adhesion. With the guest in the lowest form that counted on either face, r²SCAN (in some cases r²SCAN+rVV10) had the right sign in 12 of 13 cases where it lowers a measured adhesion, and in 6 of 11 where it raises one (3 of 11 before we found values on oxides' faces unsound, and stopped counting them). With the guest kept on the wire's face those were 9 of 13 and 9 of 11. Most of the measurements are loose, and a bare face can be far more reactive than a real one.", "with_the_guest_on_the_face_of_the_wire": {"form": "in place of Cu, 1.5 Å beneath the outermost plane of the face of Cu, though open to the vacuum", "r²SCAN": {"site_without_the_guest": {"neighbours": "8 Cu at a mean 2.51 Å"}, "guest_to_neighbours_A": {"Cu": [2.52, 2.54, 2.54, 2.54, 2.56, 2.57, 2.57, 2.58]}, "largest_move_of_the_host_A": 0.03, "guest_Bader_charge_e": 1.26, "change_in_work_function_eV": -0.01, "segregation_energy_eV": -0.09}, "change_in_work_of_separation_eV_per_guest": {"r²SCAN": 0.11, "PBEsol": 0.1, "RPBE": 0.19}, "at_this_coverage": {"r²SCAN": {"J_m2": 0.02, "percent_of_the_clean_work": 1.5}}, "agreement": "The methods agree on the sign. In r²SCAN, PBEsol and RPBE it raises the work of separation of the interface. They span 0.09 eV, or 47% of the largest."}, "with_the_guest_on_the_face_of_the_other_material": {"form": "added, 1.9 Å beyond the outermost plane of the face of TiN", "r²SCAN": {"guest_to_neighbours_A": {"N": [1.89]}, "largest_move_of_the_host_A": 0.11, "guest_Bader_charge_e": 0.43, "change_in_work_function_eV": 0.94, "segregation_energy_eV": 1.69}, "change_in_work_of_separation_eV_per_guest": {"r²SCAN": 1.9, "PBEsol": 2.02, "RPBE": 1.77}, "at_this_coverage": {"r²SCAN": {"J_m2": 0.37, "percent_of_the_clean_work": 25.4}}, "agreement": "The methods agree on the sign. In r²SCAN, PBEsol and RPBE it raises the work of this parting, which isn't the easiest. They span 0.25 eV, or 12% of the largest."}}, "structure": {"about": "The lowest form at the interface, relaxed in r²SCAN, in Å, from the guest outwards. The interface is normal to z.", "cell": [[-7.585, 5.057, 0.0], [-5.057, -7.585, 0.0], [3.792, -2.528, 23.66]], "atoms": "Al 0.00 0.00 0.00; Cu -0.08 -2.41 -0.54; Cu -1.37 1.64 1.31; Cu 2.45 0.39 -0.54; Cu 1.13 2.07 1.13; Cu -2.59 0.30 -0.48; Cu 0.34 -1.91 1.82; Cu 1.17 -1.00 -2.22; Cu 2.01 -0.08 1.82; Cu -1.98 -0.80 1.72; Cu -1.31 -0.99 -2.24; Cu -0.12 2.70 -0.77; Cu 1.18 1.49 -2.37; Cu 2.34 -2.01 -0.02; Cu -1.40 1.48 -2.36; Cu -2.64 -2.20 -0.42; Ti -0.11 -0.07 3.74; Cu 2.45 2.91 -0.64; Cu -2.70 2.80 -0.48; Cu -1.34 -3.58 1.19; Cu -0.09 0.25 -4.12; Cu 3.69 1.58 1.19; Cu -0.93 3.97 1.02; N -0.53 1.95 3.72; N 2.01 0.27 3.77; N -2.19 -0.58 3.74; Cu -3.91 1.46 1.33; Cu 1.22 -4.05 1.14; Cu 1.16 -3.48 -2.39; N 0.34 -2.26 3.77; Cu 3.66 -0.99 -2.26; Cu -1.35 -3.50 -2.37; Cu -4.31 -0.88 1.02; Cu -3.82 -0.96 -2.36; Cu 3.70 1.51 -2.37; Cu -0.09 -2.23 -4.13; Ti 1.65 2.39 3.72; Cu 2.43 0.25 -4.13; Cu 4.33 -1.17 1.71; Cu -3.87 1.60 -2.36; Ti -2.62 1.54 3.74; Ti 2.45 -1.91 3.75; Cu 1.18 4.09 -2.38; Cu -1.43 4.04 -2.36; Cu -2.60 0.27 -4.14; Cu -0.10 -4.90 -0.63; Ti -1.76 -2.70 3.77; Cu -0.11 2.78 -4.11; Cu 1.36 4.48 1.74; Cu 4.99 0.21 -0.43; Cu -5.14 0.39 -0.76; Cu 2.43 -2.23 -4.12; Cu -2.60 -2.24 -4.13; Cu -0.09 5.34 -0.72; Ti -0.93 4.02 3.70; Cu 2.43 2.79 -4.14; Ti 4.11 0.72 3.77; Cu -2.64 2.80 -4.15; Ti -4.31 -0.95 3.70; N -0.09 -0.15 5.78; Ti 0.70 -4.37 3.73; N 1.18 4.48 3.73; N 3.70 2.80 3.77; N 4.53 -1.40 3.74; Cu 1.17 -0.99 -5.93; N 2.87 -3.94 3.72; Cu -1.35 -0.99 -5.93; Ti 2.01 0.27 5.82; Ti -0.50 1.97 5.83; Cu 1.16 1.53 -5.91; Ti -2.20 -0.57 5.81; Ti 0.33 -2.25 5.82; Cu -1.35 1.54 -5.92; Cu -0.09 -4.78 -4.14; Cu 6.05 1.13 1.74; N 1.60 2.38 5.80; N -2.62 1.54 5.77; N 2.44 -1.84 5.78; Cu -5.14 0.29 -4.12; N -1.78 -2.68 5.81; Cu -0.09 5.33 -4.13; Cu -6.42 -1.01 -2.39; Cu 1.18 -3.51 -5.91; Cu -1.36 -3.51 -5.92; N -0.93 4.06 5.76; Cu -3.88 -0.99 -5.91; Cu 3.69 1.53 -5.92; N 4.12 0.69 5.81; Cu -2.64 5.32 -4.14; Cu -3.89 1.53 -5.92; Cu 1.17 4.06 -5.90; N -4.31 -0.99 5.76; Cu -1.36 4.06 -5.91; N 0.75 -4.37 5.80; N 6.22 1.12 3.73; Ti 1.16 4.49 5.81; Ti 3.70 2.80 5.87; Ti 4.55 -1.41 5.82; Ti 2.85 -3.95 5.83; Cu -0.10 0.27 -7.71; Ti -0.10 -0.14 7.91; Cu -0.09 -2.26 -7.72; Cu 2.43 0.28 -7.72; Cu -2.61 0.28 -7.71; Cu -3.90 4.07 -5.93; Cu -0.08 2.81 -7.69; N -0.51 1.96 7.94; N 2.02 0.27 7.95; N -2.20 -0.57 7.93; N 0.33 -2.26 7.94; Cu -2.63 -2.25 -7.69; Ti 1.60 2.38 7.94; Ti -2.62 1.54 7.90; Ti 2.44 -1.84 7.91; Cu 2.44 2.79 -7.70; Ti -1.78 -2.68 7.93; Ti 6.24 1.11 5.82; Cu -2.63 2.80 -7.71; Cu -6.42 -0.99 -5.91; Ti -0.93 4.06 7.91; Ti 4.12 0.70 7.93; Cu -0.10 -4.77 -7.70; Ti 0.74 -4.37 7.94; N 1.17 4.49 7.94; N 3.70 2.80 7.98; N 4.55 -1.41 7.93; Cu -5.16 0.27 -7.69; N 2.85 -3.94 7.94; Cu -0.09 5.33 -7.70; Cu 1.17 -0.99 -9.49; Cu -1.37 -1.02 -9.52; Cu -5.15 2.81 -7.71; Cu -1.32 1.56 -9.48; Cu -2.61 5.32 -7.69; Cu 1.15 1.55 -9.52; N -0.09 -0.14 9.98; N 6.23 1.11 7.94; Ti -0.52 1.92 9.98; Ti 2.01 0.23 9.98; Cu -1.38 -3.49 -9.48; Ti 0.33 -2.21 9.98; Ti -2.25 -0.56 9.98; Cu 3.72 1.51 -9.48; Cu -3.89 -0.97 -9.48; Cu -3.92 1.51 -9.48; Cu 1.20 4.07 -9.48; Cu -1.35 4.04 -9.48; N 2.44 -1.84 9.98; N 1.57 2.40 10.06; Ti 3.27 -6.04 7.91; N -1.76 -2.65 10.06; N 4.10 0.67 10.06; N 0.77 -4.38 10.06; Ti 1.13 4.50 9.98; Ti 3.70 2.80 10.02; Cu -3.87 4.09 -9.52; Ti 4.59 -1.42 9.98; Ti 2.86 -3.90 9.98; Cu -0.12 0.28 -11.24; Cu -0.10 -2.28 -11.23; Cu -2.64 0.31 -11.16; Cu 2.44 0.30 -11.23; Cu -6.44 -0.99 -9.48; Cu -6.39 1.52 -9.52; N 4.96 -3.52 9.94; Cu 2.47 2.82 -11.16; Cu -2.61 2.77 -11.16; Ti 6.27 1.11 9.98; Cu 0.00 2.89 -11.50; Cu -2.70 -2.17 -11.50; N 6.64 -0.99 9.98; N 3.29 -6.05 9.98; Cu -0.09 5.33 -11.06; Cu -5.24 0.19 -11.50; Cu -5.13 2.80 -11.24; Cu -2.54 5.24 -11.50; Cu -7.72 0.26 -11.16"}, "run_times": ["relaxations with the learned potential PET-MAD, which propose the guest's sites, 3 runs (108 to 177 atoms): 94 to 350 s each on 16 vCPUs (AMD EPYC, Intel Xeon).", "r²SCAN relaxation, 4 runs (108 to 109 atoms): 87 to 184 s each on 8 vCPUs (AMD EPYC).", "r²SCAN single point, with a search for lower electronic states, in the DFT code, 7 runs (108 to 178 atoms): 36 to 76 s each on one H200.", "PBEsol stresses of the perfect crystal, for its lattice, in the DFT code (1 atoms): 4 s on 16 vCPUs (AMD EPYC).", "PBEsol single point, with a search for lower electronic states, in the DFT code, 8 runs (108 to 178 atoms): 22 to 48 s each on one H200.", "RPBE stresses of the perfect crystal, for its lattice, in the DFT code (1 atoms): 5 s on 16 vCPUs (AMD EPYC).", "RPBE single point, with a search for lower electronic states, in the DFT code, 7 runs (108 to 178 atoms): 28 to 46 s each on one H200.", "RPBE single point, with a search for lower electronic states, in the DFT code (108 atoms): 30 s on one H100.", "r²SCAN relaxation, 9 runs (177 atoms): 206 to 422 s each on 16 vCPUs (AMD EPYC, Intel Xeon).", "r²SCAN single point, with a search for lower electronic states, in the DFT code, 7 runs (177 atoms): 1,080 to 2,679 s each on 16 vCPUs (AMD EPYC, Intel Xeon).", "r²SCAN relaxation, 8 runs (177 to 178 atoms): 16 to 27 s each on one H200."]}